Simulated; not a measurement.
{"material": "P4₂/mnm RuO₂(100) on Pm-3m HfIr₃(110)", "family": "joints between two conductors", "design": {"substrate": "HfIr3", "film": "RuO2", "fit": 1}, "method": "One abrupt interface between two stoichiometric slabs in vacuum, at 0 K, with the film strained to the substrate. Indices are on the axes of each space group's standard setting. Each crystal was relaxed beforehand in r²SCAN+rVV10 in VASP. The learned potential PET-MAD ranked its faces and endings, and with D3 chose the arrangement, and but for magnetic metals and some other magnets set the film's thinning and inner displacements and each slab's far face, which DFT holds as they are. r²SCAN+rVV10 in our DFT code (PAW, 480 eV, dipole correction) relaxed up to 6 Å on each side of the interface, and the same atoms of each slab alone, for up to three pairs of endings. The values are those of the pair with the highest work of separation less the cost of its two cuts, which is the potential's less what the bare slabs gain in DFT.", "check_against_measurements": {"summary": "The works were compared with published values for 30 pairs. The 6 pairs of solid elements, whose values rest on estimated surface energies, were 0.27 J/m² off (root mean square), but the 24 of a metal on a carbide, nitride or boride, mostly measured as liquid drops and then raised by 28% (the median by which the solid metals' calculated surface energies exceed their liquids' measured surface tensions), were 1.3 J/m² too high on average, and their differences hardly beat predicting none (1.15 against 1.26 J/m²). The work functions of 41 faces, nearly all of elements, were 0.31 eV off, and 0.11 eV too low on average. Works between other compounds, and the distance, are unchecked. About a fifth of the library was added after this comparison: most of its magnets, ordered alloys and semimetals, every crystal of over 24 atoms, and those with Pr, Nd or a noble gas.", "properties": {"work of separation": {"bar": "missed, with an error in a change of 1.18 J/m², against a bar of 0.45 and 1.44 for predicting no change", "least_change_taken_as_resolved": "1.45 J/m²"}, "contact potential": {"bar": "missed, with an error in a change of 0.41 eV, against a bar of 0.30 and 0.82 for predicting no change", "least_change_taken_as_resolved": "0.45 eV"}}}, "warnings": ["Nothing tests how far the two crystals would react in time, or whether this interface could be grown. Other faces, endings or oxygen contents can give very different values."], "substrate": {"formula": "HfIr3", "space_group": "Pm-3m", "lattice_lengths_A": [3.926, 3.926, 3.926], "face": "(110)", "cells_in_the_ending": 1, "outer_planes_before_relaxing": "HfIr, Ir₂ at 1.4 Å, HfIr at 2.8 Å", "on_the_relaxed_bare_face": "each element's outermost atom lies at a depth of 0.0 Å for Hf and 0.0 Å for Ir", "bare_work_function_eV": 4.12}, "film": {"formula": "RuO2", "space_group": "P4_2/mnm", "lattice_lengths_A": [4.469, 4.469, 3.11], "face": "(100)", "cells_in_the_ending": 1, "outer_planes_before_relaxing": "O, Ru at 0.9 Å, O at 1.7 Å, O at 2.2 Å", "on_the_relaxed_bare_face": "each element's outermost atom lies at a depth of 0.0 Å for O and 0.9 Å for Ru", "note": "The lattice lengths are the unstrained crystal's, and the bare levels the strained film's.", "bare_work_function_eV": 5.77}, "fit": "3 cells of RuO₂(100) on 2 of HfIr₃(110), with [01-1] along [1-10], in 43.6 Å² and 94 atoms; the film is strained by +3.1% and +1.5% in the plane and −2.9% along its normal", "values": {"work_of_separation_J_per_m2": 3.08, "shortest_distance_across_A": 2.01, "contact_potential_eV": 1.66}, "standard_errors": {"work_of_separation_J_per_m2": 0.03, "contact_potential_eV": 0.31, "shortest_distance_across_A": 0.03}, "definitions": {"work_of_separation_J_per_m2": "The energy to part the interface into two relaxed slabs, with the film still strained.", "shortest_distance_across_A": "The shortest distance between an atom of the substrate and one of the film.", "contact_potential_eV": "The film's work function less the substrate's, on the bare faces that join.", "standard_errors": "Rough allowances for tied endings, a field in a slab, charge in r²SCAN's bands or a semimetal's gap on the k-mesh. They aren't statistical, and leave out the method's own error."}, "search": ["the learned potential PET-MAD, with D3's dispersion, relaxed 32 placings of 2 pairs of endings, and has a work of separation of 3.24 J/m² for this one", "HfIr₃ ends, before relaxing and in one cell of its face, in HfIr, Ir₂ at 1.4 Å, HfIr at 2.8 Å", "RuO₂ ends, before relaxing and in one cell of its face, in O, Ru at 0.9 Å, O at 1.7 Å, O at 2.2 Å"], "other_endings": ["in the same DFT with HfIr₃ ending in Ir₂, HfIr at 1.4 Å, Ir₂ at 2.8 Å, which ranks 0.04 J/m² behind: contact potential +1.03 eV and work of separation 3.02 J/m², with a bare work function of 4.74 eV for HfIr₃ and O–Ir nearest across (its joined cell's furthest atom, of O, moved 0.26 Å)", "another pair of endings ties with the first, in this ranking or in the potential's alone, so its values could have come first"], "bonding": "shortest distance across 2.01 Å (O–Ir, the film's atom first); contacts within 1.17 times their covalent radii and 0.7 Å of both atoms' shortest: O–Ir 4.6 per nm² at 2.01–2.07 Å, O–Hf 9.2 per nm² at 2.06–2.23 Å, Ru–Hf 2.3 per nm² at 2.53 Å", "structure": {"cell_A": [[0.0, 5.552, 0.0], [-7.852, 0.0, 0.0], [0.0, 0.0, 40.32]], "symbols": "Ir Ir Hf Ir Ir Ir Hf Ir Ir Ir Hf Ir Ir Ir Hf Ir Ir Ir Hf Ir Ir Ir Hf Ir Ir Ir Hf Ir Ir Ir Hf Ir Ir Ir Hf Ir Ir Ir Hf Ir O Ru O O Ru O O Ru O O Ru O O Ru O O Ru O O Ru O O Ru O O Ru O O Ru O O Ru O O Ru O O Ru O O Ru O O Ru O O Ru O O Ru O O Ru O", "substrate_atoms": 40, "positions_from_the_learned_potential_A": [[-1.96, 4.16, 6.96], [-1.96, 1.4, 6.97], [-3.93, 0.0, 8.22], [-3.92, 2.78, 8.16], [-1.96, 1.38, 9.61], [-1.96, 4.17, 9.61], [-3.93, 2.78, 10.99], [-3.92, 0.0, 11.0], [-1.96, 4.16, 12.38], [-1.96, 1.39, 12.38], [-3.93, 0.0, 13.77], [-3.93, 2.78, 13.77], [-1.97, 1.38, 15.16], [-1.96, 4.17, 15.16], [-3.87, 2.8, 16.55], [-3.91, 0.01, 16.54], [-1.89, 4.18, 17.96], [-1.99, 1.39, 17.98], [-4.07, 5.48, 19.23], [-4.01, 2.67, 19.28], [-5.89, 4.16, 6.96], [-5.89, 1.4, 6.97], [-0.0, 0.0, 8.22], [-7.85, 2.78, 8.16], [-5.89, 1.38, 9.61], [-5.89, 4.17, 9.61], [-0.0, 2.78, 10.99], [-7.85, 0.0, 11.0], [-5.89, 4.16, 12.38], [-5.89, 1.39, 12.38], [0.0, 0.0, 13.77], [0.0, 2.78, 13.77], [-5.89, 1.39, 15.16], [-5.89, 4.16, 15.16], [-0.04, 2.75, 16.51], [-0.02, 5.55, 16.62], [-5.94, 4.12, 17.87], [-5.9, 1.43, 17.87], [-7.56, 0.08, 19.56], [-7.8, 2.89, 19.28], [-0.31, 4.96, 33.36], [-1.3, 0.79, 32.45], [-7.28, 0.65, 31.61], [-2.07, 5.25, 31.14], [-1.25, 3.64, 30.27], [-0.43, 2.02, 29.42], [-0.43, 4.79, 28.95], [-1.25, 0.86, 28.1], [-7.31, 0.63, 27.24], [-2.07, 5.26, 26.78], [-1.25, 3.65, 25.93], [-0.43, 2.03, 25.08], [-0.43, 4.81, 24.6], [-1.22, 0.89, 23.75], [-7.27, 0.66, 22.91], [-1.98, 5.29, 22.35], [-1.26, 3.6, 21.52], [-0.52, 1.72, 20.79], [-2.93, 1.26, 33.36], [-3.92, 2.64, 32.45], [-2.05, 2.5, 31.61], [-4.69, 1.55, 31.14], [-3.87, 5.49, 30.27], [-3.05, 3.87, 29.42], [-3.05, 1.09, 28.95], [-3.87, 2.71, 28.1], [-2.07, 2.48, 27.24], [-4.69, 1.56, 26.78], [-3.87, 5.49, 25.93], [-3.05, 3.88, 25.09], [-3.04, 1.09, 24.6], [-3.85, 2.73, 23.78], [-2.07, 2.51, 22.92], [-4.66, 1.63, 22.43], [-3.85, 5.53, 21.79], [-3.1, 3.97, 20.63], [-5.55, 3.11, 33.36], [-6.53, 4.49, 32.45], [-4.67, 4.35, 31.61], [-7.31, 3.4, 31.14], [-6.48, 1.79, 30.27], [-5.67, 0.17, 29.42], [-5.66, 2.94, 28.95], [-6.48, 4.56, 28.1], [-4.69, 4.33, 27.24], [-7.3, 3.41, 26.78], [-6.49, 1.79, 25.93], [-5.67, 0.16, 25.07], [-5.68, 2.94, 24.61], [-6.5, 4.56, 23.73], [-4.72, 4.28, 22.89], [-7.31, 3.44, 22.35], [-6.46, 1.81, 21.58], [-5.73, 0.07, 20.68]], "relaxed_positions_A": [[-1.96, 4.16, 6.96], [-1.96, 1.4, 6.97], [-3.93, 0.0, 8.22], [-3.92, 2.78, 8.16], [-1.96, 1.38, 9.61], [-1.96, 4.17, 9.61], [-3.93, 2.78, 10.99], [-3.92, 0.0, 11.0], [-1.96, 4.16, 12.38], [-1.96, 1.39, 12.38], [-3.93, 0.0, 13.77], [-3.93, 2.78, 13.77], [-1.96, 1.38, 15.16], [-1.96, 4.16, 15.17], [-3.9, 2.79, 16.54], [-3.91, -0.01, 16.54], [-1.88, 4.16, 17.94], [-1.99, 1.38, 17.97], [-4.07, 5.42, 19.25], [-3.97, 2.61, 19.27], [-5.89, 4.16, 6.96], [-5.89, 1.4, 6.97], [-0.0, 0.0, 8.22], [-7.85, 2.78, 8.16], [-5.89, 1.38, 9.61], [-5.89, 4.17, 9.61], [-0.0, 2.78, 10.99], [-7.85, 0.0, 11.0], [-5.89, 4.16, 12.38], [-5.89, 1.39, 12.38], [0.0, 0.0, 13.77], [0.0, 2.78, 13.77], [-5.89, 1.38, 15.17], [-5.89, 4.16, 15.16], [-0.02, 2.75, 16.48], [-0.03, 5.56, 16.63], [-5.95, 4.11, 17.88], [-5.9, 1.42, 17.9], [-7.5, 0.09, 19.66], [-7.83, 2.93, 19.24], [-0.3, 4.98, 33.33], [-1.28, 0.8, 32.43], [-7.27, 0.66, 31.59], [-2.06, 5.26, 31.11], [-1.24, 3.65, 30.25], [-0.42, 2.03, 29.39], [-0.42, 4.8, 28.93], [-1.24, 0.87, 28.07], [-7.29, 0.64, 27.21], [-2.06, 5.27, 26.76], [-1.23, 3.65, 25.91], [-0.42, 2.03, 25.06], [-0.42, 4.81, 24.58], [-1.21, 0.88, 23.73], [-7.27, 0.66, 22.88], [-1.98, 5.3, 22.34], [-1.27, 3.6, 21.53], [-0.53, 1.74, 20.76], [-2.92, 1.27, 33.33], [-3.9, 2.65, 32.43], [-2.03, 2.51, 31.59], [-4.68, 1.56, 31.11], [-3.85, 5.5, 30.25], [-3.04, 3.88, 29.39], [-3.03, 1.1, 28.93], [-3.85, 2.72, 28.07], [-2.06, 2.49, 27.21], [-4.67, 1.57, 26.76], [-3.86, 5.5, 25.91], [-3.03, 3.9, 25.06], [-3.03, 1.1, 24.6], [-3.84, 2.74, 23.77], [-2.05, 2.52, 22.94], [-4.64, 1.64, 22.42], [-3.83, 5.55, 21.77], [-3.1, 3.94, 20.6], [-5.53, 3.12, 33.33], [-6.52, 4.5, 32.43], [-4.65, 4.37, 31.59], [-7.3, 3.41, 31.11], [-6.47, 1.8, 30.25], [-5.65, 0.18, 29.39], [-5.65, 2.95, 28.93], [-6.47, 4.57, 28.07], [-4.68, 4.34, 27.21], [-7.29, 3.42, 26.76], [-6.48, 1.79, 25.91], [-5.66, 0.17, 25.04], [-5.67, 2.95, 24.6], [-6.48, 4.57, 23.71], [-4.7, 4.29, 22.89], [-7.3, 3.45, 22.35], [-6.46, 1.82, 21.56], [-5.73, 0.03, 20.71]], "largest_force_eV_per_A": 0.057}, "run_times": ["structure search with the learned potential PET-MAD and D3 (94 atoms): 196 s on 16 vCPUs (AMD EPYC).", "r²SCAN+rVV10 relaxation of a slab in our DFT code, 5 runs (40 to 94 atoms): 38 to 236 s each on 16 vCPUs (AMD EPYC).", "r²SCAN+rVV10 single point of a slab in our DFT code, 5 runs (40 to 94 atoms): 28 to 303 s each on 16 vCPUs (AMD EPYC, Intel Xeon)."]}